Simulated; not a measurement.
{"fragment": "COOH", "formula": "CHO2", "face": "Al₃Ta(110)", "about": "Part of a network of reactions for the thermal atomic layer deposition of Al3Ta on itself. The slab was cut from the crystal at rev-vdW-DF2's lattice (a = 3.846, c = 8.550 Å), and is 8.1 Å thick, with its lowest 57% of atoms held and Al outermost. In rev-vdW-DF2 it had the lowest surface energy of 23 endings of 9 low-index faces that aren't polar, each in its smallest cell, at chemical potentials midway between those of the film's equilibria with its two neighbouring solids. In rev-vdW-DF2's tests of this slab with Cl, CO and an adatom, a finer k-mesh than the energies' moved an energy of adsorption by up to 0.01 eV (0.7%), a wider cell (where the site was the same) by 0.01 eV (0.6%), and more held layers by 0.04 eV (2.3%), where the percentages are of those energies' mean size.", "method": "Plane-wave PAW DFT. rev-vdW-DF2 made the structures and vibrations, from starts that learned potentials proposed, and r²SCAN+rVV10, optB88-vdW and RPBE are single points on those structures. optB88-vdW is close kin to rev-vdW-DF2, so their agreement shows little, and RPBE has no dispersion, so it binds large fragments too weakly. A star marks what is adsorbed. Each fragment is alone in its cell on a clean face, where a film that grows is crowded and rough. Energies are electronic, with no zero-point energy unless they say so. The slab is Al66Ta18, with its lowest 48 atoms held, in a cell of 1.40 nm² by 25 Å, with a dipole correction. Its k-mesh is 2×2 shifted for structures and 3×3 for energies, which are extrapolated from a Gaussian smearing of 0.2 eV. Each energy had a search for lower electronic states. rev-vdW-DF2's also tested for a magnet, and the other methods have spin only where it found one. Free molecules and solids were relaxed in rev-vdW-DF2 too, in cells and meshes of their own, and each method has one cutoff for them and the slab. Atoms count as bonded within 1.22 times the sum of their covalent radii plus 0.1 Å, and hollows of different stacking aren't told apart. Wavenumbers are with the slab held still, so by the reduced mass the stretch of a bond to one of its atoms is too low, by up to about half where that atom is much the lighter.", "search": "The learned potential PET-MAD relaxed 112 starts, which were made by docking it at random sites. It then tried 64 changes to the lowest. Another learned potential relaxed 144 more starts. DFT relaxed 4 of the proposed structures.", "known_errors": ["Against 9 binding energies of H, O and small molecules on Ru, Rh and Ir, derived from measurements, the mean absolute error was 0.33 eV (29% of the mean size) in rev-vdW-DF2, 0.49 (43%) in r²SCAN+rVV10, 0.33 (29%) in optB88-vdW and 0.29 (25%) in RPBE. In rev-vdW-DF2, all of them were too strong. RPBE's error is mostly that of NH₃ and two alkanes, which it binds too weakly or not at all. In rev-vdW-DF2, 7 differences between them of over 0.2 eV (0.61 on average) were 25% off, and 100% had the right sign. So rev-vdW-DF2 missed our pass mark (0.2 eV and 25%, with differences under 50% off and 85% right in sign). Trends between faces are barely tested. No measured case had a halogen, a precursor or a large ligand, or was on Mo or a compound.", "A random 75 early fragments were searched again, about three times as hard and from another seed. In rev-vdW-DF2 that found a state over 0.1 eV lower (3% of a mean formation energy) in 6 of them, by at most 0.8 eV. The larger ones among them had had about 50 to 65 starts on PET-MAD, where later ones have 112."], "first_starts_that_became_something_else_on_PET-MAD": {"CO* + OH*": 20, "COH* + O*": 1}, "formation_energy_eV": {"reaction": "2 H2O(g) + CH4(g) → COOH* + 3.5 H2(g)", "rev-vdW-DF2": 1.18, "r²SCAN+rVV10": 1.42, "optB88-vdW": 1.04, "RPBE": 1.79, "range": "0.75 eV, 55% of their mean size (0.38 eV without RPBE)", "signs": "agree"}, "in_rev-vdW-DF2": {"bonded": "O to 1 Al; C to 1 Al", "bonds_to_the_slab_Å": {"O1–Al(s)": [1.94], "C2–Al(s)": [2.06]}, "own_bonds_Å": {"O1–C2": 1.28, "C2–O3": 1.33, "O3–H4": 0.99}, "bader_charge_e": -0.95, "bader_charges_e": {"O1": -1.32, "C2": 0.9, "O3": -1.08, "H4": 0.56}, "work_function_eV": {"clean": 4.01, "with_it": 3.79}, "largest_move_of_a_slab_atom_Å": 0.15, "poses_and_their_eV_above_it_on_the_structures_mesh": [["O to 1 Al; C to 1 Al", 0.0], ["O to 1 Al; C to 1 Al", 0.03], ["O to 2 Al; C to 2 Al and 1 Ta", 0.41], ["O to 1 Al; C to 1 Al and 1 Ta", 0.42]], "structure_Å": "O1 0.00 0.00 1.95; C2 -1.28 0.02 1.96; O3 -1.85 0.19 3.15; H4 -1.14 0.27 3.83; Al(s) 0.61 -0.17 0.12; Al(s) -2.22 -0.17 0.13"}, "run_times": ["a search for a fragment's poses with the learned potential PET-MAD (88 atoms): 464 s on 16 vCPUs (Intel Xeon).", "relaxations with a learned potential, and not DFT (88 atoms): 18 s on one shared H100.", "rev-vdW-DF2 relaxation of a slab, 5 runs (84 to 88 atoms): 35 to 118 s each on 16 vCPUs (AMD EPYC).", "rev-vdW-DF2 single point on a slab, with a search for lower electronic states, 3 runs (84 to 88 atoms): 18 to 240 s each on 16 vCPUs (AMD EPYC).", "r²SCAN+rVV10 single point on a slab, with a search for lower electronic states, 2 runs (84 to 88 atoms): 111 to 126 s each on 16 vCPUs (AMD EPYC).", "optB88-vdW single point on a slab, with a search for lower electronic states, 2 runs (84 to 88 atoms): 29 to 70 s each on 16 vCPUs (AMD EPYC, Intel Xeon).", "RPBE single point on a slab, with a search for lower electronic states, 2 runs (84 to 88 atoms): 28 to 61 s each on 16 vCPUs (AMD EPYC).", "rev-vdW-DF2 force constants of an adsorbate by finite differences in the DFT code (88 atoms): 541 s on 16 vCPUs (Intel Xeon)."]}